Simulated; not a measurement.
{"formula": "YbPuGe2O7", "space_group": "C2", "property": "plasma frequency and Fermi velocity", "method": {"name": "r²SCAN+U (U = 1 eV on Pu)", "program": "The DFT code and BoltzTraP2 26.3.1", "known_error": "In our tests on 28 metals, its plasma frequencies missed the measured ones by 13% in the median and were mostly too high, most of all in the magnets Fe and FeSn, at 1.7 and 2.6 times the measured."}, "notes": ["BoltzTraP2 interpolated the bands from 1099 irreducible k-points. The sums over the Fermi surface are at 300 K, without spin–orbit coupling. The plasma frequency is Drude's, unscreened. All electrons are taken to have one mean free path λ, which isn't calculated. Correlations that make electrons heavier are left out.", "In reality an actinide's 5f bands are much changed by spin–orbit coupling and by correlation, which are left out, so these figures are only a rough guide wherever those bands reach the Fermi level.", "These figures depend on the U, and this method can leave a real Mott insulator metallic.", "These are the figures of the magnetic order that is given, and can change much with that order.", "The remaining notes are on the crystal's structure and ground state.", "r²SCAN binds trivalent Yb too weakly, by about 0.6 eV for each Yb atom beyond its usual error, and divalent YbCl₂ by 0.4, in our tests against measurement. It also puts Yb's filled 4f levels too high, which narrows the gap of a compound of divalent Yb or closes it.", "r²SCAN+U can choose the wrong magnetic order, or give one to a crystal that really has none."], "caution": "Some of these results are doubtful; see the notes after them.", "values": {"plasma_frequency_eV": 0.23, "rms_fermi_velocity_1e5_m_per_s": 0.21, "resistivity_times_mean_free_path_1e-16_ohm_m2": 214, "lowest_plasma_frequency_eV": 0.11, "highest_plasma_frequency_eV": 0.36, "resistivity_times_mean_free_path_along_best_axis_1e-16_ohm_m2": 94.7, "resistivity_times_mean_free_path_along_worst_axis_1e-16_ohm_m2": 744, "spin_polarisation_of_current_percent": 100}, "structure": {"cell": {"a": 7.13, "b": 9.13, "c": 4.938, "beta": 101.09}, "sites": [["Yb", "2a", 0, 0, 0], ["Pu", "2a", 0, 0.6066, 0], ["Ge", "4c", 0.2237, 0.3121, 0.415], ["O", "2b", 0, 0.3557, 0.5], ["O", "4c", 0.1131, 0.803, 0.2733], ["O", "4c", 0.257, 0.4671, 0.2207], ["O", "4c", 0.276, 0.6532, 0.782]], "relaxed_in": "r²SCAN+U (U = 1 eV on Pu)", "starting_structure": "a calculated one from the Alexandria database"}, "ground_state": {"method": "r²SCAN+U", "program": "dft", "energy_above_hull_meV_per_atom": 32, "magnetic_order": "ferrimagnetic", "kind_of_order_is_decided_in_this_method": false}, "notes_on_the_results": {"notes": ["The plasma frequency is 0.36 eV along a, 0.13 normal to the ab plane and 0.11 along b, with a root mean square of 0.23.", "The resistivity times λ is 94.7 × 10⁻¹⁶ Ω m² at 2° from a, 469 at 2° from the normal to the ab plane and 744 along b, with a harmonic mean of 214.", "The mean plasma frequency is 0.23 eV for the majority spin and 0.00 eV for the minority spin, which add in squares. In these sums the two spins have 0.66 and 0.00 states per eV and atom. With one relaxation time, the current's spin polarisation is 100%, in favour of the majority spin.", "A plasma frequency under 0.2 eV may be mostly the k-mesh's noise.", "The remaining notes are on the crystal's structure and ground state.", "The crystal's relaxation moved far from the starting structure.", "The ground state's moments on plutonium are the spins alone, without the orbital moments that spin–orbit coupling brings. The real moments on plutonium, and their order, may be quite different, or they may vanish.", "The magnetic order is undecided, since the lowest states are too close to rank with confidence.", "The ground state's Fermi level lies about 0.1 eV above a gap of about 0.7 eV, with 1 electron between them for every 11 atoms, and about 0.1 eV below a gap of about 1.3 eV, with 1 hole between them for every 11 atoms.", "The crystal comes out as a metal with its U, which suits insulators: a U favours moments, and an order of charges or orbitals that would open a gap can be missed."]}, "run_times": {"this_property": ["r²SCAN+U single point with band energies, 10 runs (11 atoms, 576 k-points, spin-polarised): from 13 min (bands at 549 k-points) to 30 min (bands at 165 k-points) on 16 vCPUs (Intel Xeon), summing to 3.5 h.", "BoltzTraP2, band interpolation and Boltzmann transport, 3 runs (11 atoms, 2 bands): from 2 s (399 irreducible k-points) to 5 s (1,099 irreducible k-points) on 4 vCPUs, summing to 10 s.", "Together these used 56 vCPU-hours."]}}